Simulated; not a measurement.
{"formula": "K3Ta(O2)4", "space_group": "I-42m", "property": "Seebeck coefficient against doping and temperature", "of": {"carriers": "holes"}, "method": {"name": "Boltzmann equation at a constant relaxation time, on HSE06's bands with spin–orbit coupling, as our own script fitted them to its levels and r²SCAN's", "program": "The DFT code and BoltzTraP2 26.3.1", "known_error": "In our only tests with gaps over 1 eV in r²SCAN, on three oxides and TiCoSb, whose gaps reach 2.2 eV, it fell short of all 14 measured coefficients, typically by a third."}, "notes": ["BoltzTraP2 interpolated the bands from 93 k-points that symmetry leaves distinct, and misses further points near the edges by about 3 meV.", "Each mass is that of one parabolic band with as many holes and the same conductivity or Seebeck coefficient.", "The values without an axis are for grains of all orientations side by side.", "While one sign of carrier conducts, the coefficient depends on how the relaxation time changes with energy, and not on its length. The second set of values has scattering in proportion to the density of states, which in doped crystals missed measurements by more, nearly always falling short, and sometimes had the wrong sign.", "Doping only moves the Fermi level in the static crystal's bands, which is crude at 10²¹ per cm³. Phonon drag and polarons are left out, and whether the crystal can be so doped or so heated isn't calculated.", "The remaining notes are on the crystal's structure and ground state.", "In a wide-gap oxide of Ti, V, Nb, Ta, Mo or W, the gap in r²SCAN is typically 0 to 15% below the measured edge of absorption, by our tests."], "caution": "Some of these results are doubtful; see the notes after them.", "values": {"net_doping_per_cm3": [1e+18, 1e+19, 1e+20, 1e+21], "seebeck_coefficient_microvolt_per_K": {"300 K": [736, 537, 340, 150], "600 K": [797, 598, 400, 202], "900 K": [829, 630, 432, 233]}, "seebeck_coefficient_with_scattering_by_density_of_states_microvolt_per_K": {"300 K": [683, 485, 289, 110], "600 K": [759, 561, 362, 166], "900 K": [798, 600, 401, 202]}, "seebeck_coefficient_by_axis_microvolt_per_K": {"a": {"300 K": [740, 541, 344, 152], "600 K": [796, 598, 399, 201], "900 K": [826, 627, 429, 229]}, "c": {"300 K": [708, 510, 312, 129], "600 K": [800, 602, 404, 213], "900 K": [853, 654, 456, 261]}}, "conductivity_over_relaxation_time_1e18_per_ohm_m_s": {"300 K": [0.0052, 0.052, 0.51, 4.6], "600 K": [0.0033, 0.033, 0.33, 3.0], "900 K": [0.0022, 0.022, 0.21, 2.0]}, "conductivity_over_relaxation_time_by_axis_1e18_per_ohm_m_s": {"a": {"300 K": [0.0068, 0.068, 0.68, 6.2], "600 K": [0.0044, 0.044, 0.44, 4.0], "900 K": [0.0029, 0.029, 0.28, 2.6]}, "c": {"300 K": [0.0019, 0.019, 0.18, 1.4], "600 K": [0.0011, 0.011, 0.11, 0.96], "900 K": [0.00075, 0.0075, 0.075, 0.7]}}, "fermi_level_below_the_valence_band_top_eV": {"300 K": [-0.16, -0.1, -0.04, 0.03], "600 K": [-0.38, -0.27, -0.15, -0.02], "900 K": [-0.63, -0.45, -0.27, -0.09]}, "conductivity_mass_in_electron_masses": {"300 K": [5.4, 5.4, 5.5, 6.1], "600 K": [8.5, 8.5, 8.6, 9.4], "900 K": [13, 13, 13, 14]}, "seebeck_mass_in_electron_masses": {"300 K": [6.5, 6.5, 6.5, 6.1], "600 K": [5.2, 5.2, 5.2, 4.9], "900 K": [4.5, 4.5, 4.5, 4.2]}, "highest_power_factor_over_relaxation_time_1e10_W_per_m_K2_s": {"300 K": 11, "600 K": 12, "900 K": 11}, "doping_at_that_power_factor_per_cm3": {"300 K": 7e+20, "600 K": 1e+21, "900 K": 1e+21}, "seebeck_coefficient_at_that_power_factor_microvolt_per_K": {"300 K": 174, "600 K": 202, "900 K": 233}, "gap_of_these_bands_eV": 5.45}, "structure": {"cell": {"a": 6.811, "c": 7.763}, "sites": [["K", "2a", 0, 0, 0], ["K", "4d", 0, 0.5, 0.25], ["Ta", "2b", 0, 0, 0.5], ["O", "8i", 0.1399, 0.1399, 0.3095], ["O", "8i", 0.2127, 0.2127, 0.4796]], "relaxed_in": "r²SCAN", "starting_structure": "a calculated one from the Materials Project"}, "ground_state": {"method": "r²SCAN", "program": "dft", "energy_above_hull_meV_per_atom": 122, "magnetic_order": "none"}, "notes_on_the_results": {"notes": ["The holes are so heavy that they may hop rather than move in bands, which the calculation assumes.", "The bands are r²SCAN's, corrected by a fit to HSE06's own levels at 74 k-points. Near the edges the fit misses a point that is left out of it by about 26 meV, on average.", "The bands have a gap of 5.45 eV, against a gap of 3.95 eV in r²SCAN with spin–orbit coupling.", "Within 0.3 eV of their top, the valence bands have maxima at the zone-boundary point k = (0.5, 0.5, 0) (2 valleys), at a point near k = (0.74, 0, 0) (4 valleys, in one spin–orbit branch, 0.16 eV lower) and at Γ (one valley, 0.27 eV lower). Here k is in the reciprocal axes of the conventional cell. Near the conduction band's bottom the fit misses one of HSE06's own levels by 123 meV. Valleys with a barrier of under 15 meV between them count as one. Where the coupling parts the spins, a valley that is named for a point may lie beside it.", "The highest power factor is sought among the dopings of 10¹⁷ to 10²¹ per cm³ that give the coefficient the carriers' own sign, and leave the Fermi level within 0.5 eV of the gap. At 600 and 900 K it is still rising at one of those limits."]}, "run_times": {"this_property": ["r²SCAN+SOC single point with band energies, 5 runs (12 atoms, 75 k-points): from 9 s (bands at 6 k-points) to 36 s (bands at 80 k-points) on 16 vCPUs (Intel Xeon), summing to 86 s.", "Gaussian-process model of a hybrid's correction to the bands, 5 runs: 1 to 5 s each on 4 vCPUs (AMD EPYC), summing to 13 s.", "HSE06+SOC single point with band energies, 4 runs (12 atoms, 3×3×3 k-mesh, light settings): from 80 s to 3.6 min (both of those: bands at 16 k-points) on 16 vCPUs (Intel Xeon), summing to 9.2 min.", "BoltzTraP2, band interpolation and Boltzmann transport (12 atoms, 18 bands, 93 irreducible k-points): 9 s on 4 vCPUs (AMD EPYC).", "BoltzTraP2, band interpolation and search for valleys (12 atoms, 18 bands, 93 irreducible k-points): 4 s on 4 vCPUs (AMD EPYC).", "Together these used 2.9 vCPU-hours."]}}